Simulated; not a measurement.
{"subject": "A step of wet etching: the Ge–O bond of GeF₃–OSiH₃, attacked in water by H₂O₂, keeping its O–O bond, with 3 further water molecules", "context": "The cluster is a free molecule that stands for one site of SiGe's oxide, with no lattice to hold it. The etchant is met in peroxide baths. Clusters and etchants are crossed systematically, so this needn't be a workable etch, and one step's rate isn't a film's etch rate.", "cluster_smiles": "[F][Ge:1]([F])([F])[O:2][SiH3]", "etchant_smiles": "[OH:3]O", "numbered_atoms": "1 is the centre, 2 leaves it, and 3 or an atom like it attacks. Protons on N, O, S and halogens are free to move, so the names are of the starting forms.", "total_charge": 0, "method": {"search": "A learned potential (OrbMol-v2), with a correction for the solvent that we fitted to DFT, searched at random for the complexes, intermediates and saddles, with protons passing directly or by way of the other molecules. It kept only paths on which the named etchant breaks the named bond, though a water may bind the centre too, and which leave the cluster's other bonds whole. So an attack by another of the molecules, on another bond or on a capping group may be faster. Most of that search ran on a quicker network that we taught to copy the potential, which then refined the lowest. All structures are closed shells, so no path by way of radicals, or of the solid's own electrons and holes, was searched.", "structures_and_vibrations": "B3LYP-D4 in PySCF, in a C-PCM continuum of water with SMD's radii (but at least 2 Å for metals), then converged the lowest candidates, followed each saddle downhill to both its ends by relaxations in short steps, and gave the vibrations, by differences of its forces. Its basis is def2-SVP on H to F, and def2-TZVP on heavier atoms without the main groups' f functions, with diffuse functions on N, chalcogens and halogens. Every structure, vibration and energy here is from DFT or beyond. ", "energies": "Final energies are single points by PySCF, in the def2-TZVPD basis with density fitting, in SMD's continuum of water at 25 °C, with SMD18's radii for Br and I and at least 2 Å for each metal. Elements past Kr have def2's scalar-relativistic core potentials, and there is no other relativity, no spin–orbit coupling and no counterpoise correction. The second continuum is C-PCM, with 1.2 times the van der Waals radii (1.32 Å for H, and at least 2.4 Å for metals) and no surface tensions. The values in a vacuum are on the same structures. There most ions with two or more negative charges don't bind their last electrons, which only the basis holds in. CCSD(T) is a composite estimate of its basis limit in a vacuum, with ωB97M-V's solvation energy added: Hartree–Fock in quadruple zeta, MP2's correlation extrapolated from triple and quadruple zeta (both by PySCF), and Psi4's DLPNO-CCSD(T) less its local MP2 in triple zeta, with its normal cut-offs, but for a tight one on pairs and looser ones on triples. The bases are jun-cc-pV(n+d)Z for H, B to F and Al to Cl, cc-pwCVnZ for the d block, and aug-cc-pwCVnZ less its highest diffuse shell for the heavier p block, with core potentials from Cu on. The d block's outer cores and the heavier p block's d shells are correlated, and other cores are frozen. On 14 small reactions of ours, the local approximation was 0.014 eV (0.6% of their mean size) from canonical CCSD(T) on average, and at most 0.04 eV (3%), and bound every complex a little too weakly.", "charges_and_bond_orders": "Charges, Wiberg's bond orders (both in intrinsic atomic orbitals) and frontier levels are ωB97M-V's in SMD. Atoms are numbered by their lines in that point's own structure, and angles are in degrees.", "free_energies": "A free energy adds to each method's energy the zero-point and thermal terms of a rigid rotor and harmonic oscillator, with Grimme's free-rotor entropy for soft modes, at 1 mol/L. Each state is the lowest arrangement that was found for it, with no symmetry number or entropy of conformers, so values are for one bond. Changes of conformer and of hydrogen bonds, the moves of protons away from an intermediate's centre or within the reactants' and products' complexes, and a metal's uptake of water are all taken to be fast.", "barriers_and_rates": "The barrier is the largest rise in free energy along the path, from the separate reactants, their complex, or any intermediate that is reached before that rise's top. B3LYP-D4, with estimated thermal terms, judges which minima off the path are so reached. But where such a minimum seemed deep enough to raise the barrier, and its way in lay within about 30 kJ/mol of that top, ωB97M-V at 25 °C settles it for all methods. Every method's barrier is along the path that is lowest by ωB97M-V, which needn't be its own lowest. Rates are Eyring's, with no tunnelling or recrossing. The continuum is that of pure water at 25 °C at every temperature, which is a rough stand-in for a hot or concentrated bath, and its own entropy is counted in the energy. Bringing molecules together costs a gas's entropy here, so a barrier from the separate reactants probably grows too fast with temperature, by roughly 15 kJ/mol in 100 K, and these rates give no reliable activation energy."}, "known_errors": "These calculations missed their check against measurements, in every method. On 31 measured rates of molecules in water, ωB97M-V's barriers are 13 kJ/mol (17%) off on average, which is over a hundredfold in rate. It orders 49 of 53 clearly different pairs of molecules' rates rightly, but its differences are about as far off as the measured ones are large. Against 19 etch rates of Si, Ge and their compounds, each taken as one site's barrier, it's 27 kJ/mol (30%) off, and orders only 16 of 21 clear pairs rightly, so it doesn't predict selectivities. Its 22 activation energies are 30 kJ/mol (51%) too low on average. No molecule tested an oxidation, fluoride's attack on Si, or any bond of Si or Ge but Si–O, and nothing tested HfO₂, ZrO₂, a low-k film or any III–V compound but AlN. In our own tests, three new searches in place of the one, with an earlier and less thorough way of following them up, moved 102 barriers by 4 kJ/mol (6%) on average, 13 of them by over 10, and by at most 26. Converging and vibrating the structures again in a triple-zeta basis on every atom moved 21 smaller cases' barriers by 1.2 kJ/mol (1.4%) on average, and by at most 4. The forces leave out the grid's response. Adding it, on a finer grid, moved 34 structures' free energies by 0.3 kJ/mol on average (0.4% of a typical barrier), and by at most 3.", "separate_reactants": {"about": "The zero of every level is the cluster alone at 1 mol/L, and the etchant together with its waters at 1 mol/L, each in the continuum.", "cluster": {"centre": "Ge2", "centre's_charge": 2.02, "centre's_neighbours": [{"atoms": "Ge2–O5", "group": "O(Si), which leaves", "length_ang": 1.712, "bond_order": 0.84, "charge": -0.96, "hydrogen_bonds_accepted": 0}, {"atoms": "Ge2–F1", "group": "F", "length_ang": 1.731, "bond_order": 0.68, "charge": -0.54, "hydrogen_bonds_accepted": 0, "angle_from_the_leaving_atom": 114}, {"atoms": "Ge2–F3", "group": "F", "length_ang": 1.728, "bond_order": 0.68, "charge": -0.54, "hydrogen_bonds_accepted": 0, "angle_from_the_leaving_atom": 111}, {"atoms": "Ge2–F4", "group": "F", "length_ang": 1.729, "bond_order": 0.68, "charge": -0.54, "hydrogen_bonds_accepted": 0, "angle_from_the_leaving_atom": 112}], "highest_filled_eV": -11.605, "lowest_empty_eV": 0.129, "imaginary_modes_counted_as_real_per_cm": ["8i"]}, "etchant_with_its_waters": {"molecules": "H₂O₂ + 3 H₂O", "highest_filled_eV": -10.452}}, "mechanism": "associative: the centre takes a new group, and the bond breaks afterwards", "lowest_path_found": [{"point": "the reactants' complex", "molecules": "GeSiH₃OF₃ + H₂O₂ + 3 H₂O", "free_energy_at_25_C_kJ_per_mol": {"ωB97M-V": 33.5, "PBE0-D3(BJ)": 33.7, "r²SCAN-D4": 30.6, "LC-ωPBE-D3(BJ)": 36.4, "ωB97M-V in C-PCM": 40.5}, "energy_without_thermal_terms_by_ωB97M-V_kJ_per_mol": -22.8, "centre": "Ge2", "centre's_charge": 2.01, "centre's_neighbours": [{"atoms": "Ge2–O5", "group": "O(Si), which leaves", "length_ang": 1.721, "bond_order": 0.83, "charge": -0.94, "hydrogen_bonds_accepted": 1}, {"atoms": "Ge2–F1", "group": "F", "length_ang": 1.724, "bond_order": 0.69, "charge": -0.53, "hydrogen_bonds_accepted": 0, "angle_from_the_leaving_atom": 110}, {"atoms": "Ge2–F3", "group": "F", "length_ang": 1.73, "bond_order": 0.68, "charge": -0.53, "hydrogen_bonds_accepted": 0, "angle_from_the_leaving_atom": 113}, {"atoms": "Ge2–F4", "group": "F", "length_ang": 1.73, "bond_order": 0.68, "charge": -0.53, "hydrogen_bonds_accepted": 0, "angle_from_the_leaving_atom": 113}]}, {"point": "held point 1", "what": "No lower saddle was found for this part, in which Ge2–O7 forms and H15 moves from O7 to O9. In its place this is the structure relaxed with Ge2–O7 held apart, from which DFT falls to the bonded side when it's let go.", "force_left_on_that_bond_eV_per_ang": 0.09, "free_energy_at_25_C_kJ_per_mol": {"ωB97M-V": 35.4, "PBE0-D3(BJ)": 34.9, "r²SCAN-D4": 32.9, "LC-ωPBE-D3(BJ)": 37.1, "ωB97M-V in C-PCM": 40.1}, "energy_without_thermal_terms_by_ωB97M-V_kJ_per_mol": -22.3, "centre": "Ge2", "centre's_charge": 2.0, "centre's_neighbours": [{"atoms": "Ge2–O5", "group": "O(Si), which leaves", "length_ang": 1.723, "bond_order": 0.82, "charge": -0.95, "hydrogen_bonds_accepted": 1}, {"atoms": "Ge2–F1", "group": "F", "length_ang": 1.731, "bond_order": 0.68, "charge": -0.54, "hydrogen_bonds_accepted": 0, "angle_from_the_leaving_atom": 112}, {"atoms": "Ge2–F3", "group": "F", "length_ang": 1.724, "bond_order": 0.69, "charge": -0.53, "hydrogen_bonds_accepted": 0, "angle_from_the_leaving_atom": 110}, {"atoms": "Ge2–F4", "group": "F", "length_ang": 1.728, "bond_order": 0.68, "charge": -0.53, "hydrogen_bonds_accepted": 0, "angle_from_the_leaving_atom": 114}, {"atoms": "Ge2–O7", "group": "OH(O)", "length_ang": 3.457, "bond_order": 0, "charge": -0.46, "hydrogen_bonds_accepted": 0, "angle_from_the_leaving_atom": 79}]}, {"point": "intermediate 1", "what": "an adduct", "molecules": "GeSiH₄O₃F₃⁻ + H₃O⁺ + 2 H₂O", "free_energy_at_25_C_kJ_per_mol": {"ωB97M-V": -8.0, "PBE0-D3(BJ)": -9.7, "r²SCAN-D4": -26.3, "LC-ωPBE-D3(BJ)": -4.8, "ωB97M-V in C-PCM": -0.3}, "energy_without_thermal_terms_by_ωB97M-V_kJ_per_mol": -77.9, "centre": "Ge2", "centre's_charge": 1.85, "centre's_neighbours": [{"atoms": "Ge2–O5", "group": "O(Si), which leaves", "length_ang": 1.789, "bond_order": 0.69, "charge": -0.96, "hydrogen_bonds_accepted": 1}, {"atoms": "Ge2–F1", "group": "F", "length_ang": 1.84, "bond_order": 0.5, "charge": -0.6, "hydrogen_bonds_accepted": 1, "angle_from_the_leaving_atom": 93}, {"atoms": "Ge2–F3", "group": "F", "length_ang": 1.824, "bond_order": 0.52, "charge": -0.59, "hydrogen_bonds_accepted": 1, "angle_from_the_leaving_atom": 94}, {"atoms": "Ge2–F4", "group": "F", "length_ang": 1.767, "bond_order": 0.62, "charge": -0.57, "hydrogen_bonds_accepted": 0, "angle_from_the_leaving_atom": 116}, {"atoms": "Ge2–O7", "group": "O(O)", "length_ang": 1.83, "bond_order": 0.68, "charge": -0.5, "hydrogen_bonds_accepted": 0, "angle_from_the_leaving_atom": 121}]}, {"point": "saddle 1", "what": "Between the two ends of its descents, Ge2–O10 forms.", "unstable_mode_per_cm": "43i", "that_mode_mostly_changes": ["Ge2–O10"], "free_energy_at_25_C_kJ_per_mol": {"ωB97M-V": 0.7, "PBE0-D3(BJ)": 3.8, "r²SCAN-D4": -14.6, "LC-ωPBE-D3(BJ)": 4.4, "ωB97M-V in C-PCM": 3.4}, "energy_without_thermal_terms_by_ωB97M-V_kJ_per_mol": -60.5, "centre": "Ge2", "centre's_charge": 1.85, "centre's_neighbours": [{"atoms": "Ge2–O5", "group": "O(Si), which leaves", "length_ang": 1.795, "bond_order": 0.68, "charge": -0.97, "hydrogen_bonds_accepted": 1}, {"atoms": "Ge2–F1", "group": "F", "length_ang": 1.784, "bond_order": 0.59, "charge": -0.58, "hydrogen_bonds_accepted": 0, "angle_from_the_leaving_atom": 145}, {"atoms": "Ge2–F3", "group": "F", "length_ang": 1.769, "bond_order": 0.6, "charge": -0.58, "hydrogen_bonds_accepted": 0, "angle_from_the_leaving_atom": 109}, {"atoms": "Ge2–F4", "group": "F", "length_ang": 1.806, "bond_order": 0.56, "charge": -0.6, "hydrogen_bonds_accepted": 0, "angle_from_the_leaving_atom": 92}, {"atoms": "Ge2–O7", "group": "O(O)", "length_ang": 1.907, "bond_order": 0.54, "charge": -0.48, "hydrogen_bonds_accepted": 1, "angle_from_the_leaving_atom": 89}, {"atoms": "Ge2–O10", "group": "OH₂", "length_ang": 3.037, "bond_order": 0.05, "charge": -0.71, "hydrogen_bonds_accepted": 1, "angle_from_the_leaving_atom": 76}]}, {"point": "intermediate 2", "what": "an adduct", "molecules": "GeSiH₆O₄F₃⁻ + H₃O⁺ + H₂O", "free_energy_at_25_C_kJ_per_mol": {"ωB97M-V": -18.8, "PBE0-D3(BJ)": -12.2, "r²SCAN-D4": -37.5, "LC-ωPBE-D3(BJ)": -12.9, "ωB97M-V in C-PCM": -11.7}, "energy_without_thermal_terms_by_ωB97M-V_kJ_per_mol": -85.1, "centre": "Ge2", "centre's_charge": 1.81, "centre's_neighbours": [{"atoms": "Ge2–O5", "group": "O(Si), which leaves", "length_ang": 1.823, "bond_order": 0.62, "charge": -0.98, "hydrogen_bonds_accepted": 1}, {"atoms": "Ge2–F1", "group": "F", "length_ang": 1.827, "bond_order": 0.51, "charge": -0.58, "hydrogen_bonds_accepted": 1, "angle_from_the_leaving_atom": 96}, {"atoms": "Ge2–F3", "group": "F", "length_ang": 1.808, "bond_order": 0.54, "charge": -0.61, "hydrogen_bonds_accepted": 0, "angle_from_the_leaving_atom": 169}, {"atoms": "Ge2–F4", "group": "F", "length_ang": 1.807, "bond_order": 0.54, "charge": -0.61, "hydrogen_bonds_accepted": 0, "angle_from_the_leaving_atom": 94}, {"atoms": "Ge2–O8", "group": "O(O)", "length_ang": 1.926, "bond_order": 0.51, "charge": -0.47, "hydrogen_bonds_accepted": 1, "angle_from_the_leaving_atom": 89}, {"atoms": "Ge2–O9", "group": "OH₂", "length_ang": 2.075, "bond_order": 0.34, "charge": -0.66, "hydrogen_bonds_accepted": 0, "angle_from_the_leaving_atom": 87}], "imaginary_modes_counted_as_real_per_cm": ["40i"]}, {"point": "saddle 2", "what": "Between the two ends of its descents, H16 moves from O11 to O5.", "unstable_mode_per_cm": "444i", "that_mode_mostly_changes": ["O5–H16", "O11–H16"], "free_energy_at_25_C_kJ_per_mol": {"ωB97M-V": -18.8, "PBE0-D3(BJ)": -10.4, "r²SCAN-D4": -35.4, "LC-ωPBE-D3(BJ)": -13.1, "ωB97M-V in C-PCM": -11.1}, "energy_without_thermal_terms_by_ωB97M-V_kJ_per_mol": -81.2, "note": "By ωB97M-V, with the thermal terms, it lies under a neighbouring minimum, and so is no barrier from that side.", "centre": "Ge2", "centre's_charge": 1.81, "centre's_neighbours": [{"atoms": "Ge2–O5", "group": "O(Si), which leaves", "length_ang": 1.921, "bond_order": 0.48, "charge": -0.89, "hydrogen_bonds_accepted": 1}, {"atoms": "Ge2–F1", "group": "F", "length_ang": 1.811, "bond_order": 0.54, "charge": -0.62, "hydrogen_bonds_accepted": 0, "angle_from_the_leaving_atom": 92}, {"atoms": "Ge2–F3", "group": "F", "length_ang": 1.815, "bond_order": 0.54, "charge": -0.61, "hydrogen_bonds_accepted": 0, "angle_from_the_leaving_atom": 174}, {"atoms": "Ge2–F4", "group": "F", "length_ang": 1.818, "bond_order": 0.52, "charge": -0.61, "hydrogen_bonds_accepted": 0, "angle_from_the_leaving_atom": 87}, {"atoms": "Ge2–O8", "group": "O(O)", "length_ang": 1.873, "bond_order": 0.6, "charge": -0.54, "hydrogen_bonds_accepted": 0, "angle_from_the_leaving_atom": 88}, {"atoms": "Ge2–O9", "group": "OH₂", "length_ang": 2.034, "bond_order": 0.38, "charge": -0.68, "hydrogen_bonds_accepted": 0, "angle_from_the_leaving_atom": 86}], "other_changing_bonds": [{"atoms": "O5–H16", "length_ang": 1.214, "bond_order": 0.4}, {"atoms": "O11–H16", "length_ang": 1.2, "bond_order": 0.42}]}, {"point": "intermediate 3", "what": "an adduct", "molecules": "GeSiH₇O₄F₃ + 2 H₂O", "free_energy_at_25_C_kJ_per_mol": {"ωB97M-V": -24.1, "PBE0-D3(BJ)": -14.6, "r²SCAN-D4": -35.7, "LC-ωPBE-D3(BJ)": -17.5, "ωB97M-V in C-PCM": -22.7}, "energy_without_thermal_terms_by_ωB97M-V_kJ_per_mol": -93.1, "centre": "Ge2", "centre's_charge": 1.82, "centre's_neighbours": [{"atoms": "Ge2–O5", "group": "OH(Si), which leaves", "length_ang": 2.01, "bond_order": 0.38, "charge": -0.82, "hydrogen_bonds_accepted": 0}, {"atoms": "Ge2–F1", "group": "F", "length_ang": 1.804, "bond_order": 0.56, "charge": -0.61, "hydrogen_bonds_accepted": 0, "angle_from_the_leaving_atom": 177}, {"atoms": "Ge2–F3", "group": "F", "length_ang": 1.803, "bond_order": 0.55, "charge": -0.61, "hydrogen_bonds_accepted": 0, "angle_from_the_leaving_atom": 89}, {"atoms": "Ge2–F4", "group": "F", "length_ang": 1.797, "bond_order": 0.55, "charge": -0.61, "hydrogen_bonds_accepted": 0, "angle_from_the_leaving_atom": 86}, {"atoms": "Ge2–O7", "group": "O(O)", "length_ang": 1.886, "bond_order": 0.57, "charge": -0.52, "hydrogen_bonds_accepted": 0, "angle_from_the_leaving_atom": 84}, {"atoms": "Ge2–O11", "group": "OH₂", "length_ang": 1.968, "bond_order": 0.44, "charge": -0.69, "hydrogen_bonds_accepted": 0, "angle_from_the_leaving_atom": 88}]}, {"point": "saddle 3", "what": "Between the two ends of its descents, Ge2–O5 breaks.", "unstable_mode_per_cm": "42i", "that_mode_mostly_changes": ["Ge2–O5"], "free_energy_at_25_C_kJ_per_mol": {"ωB97M-V": 13.2, "PBE0-D3(BJ)": 12.9, "r²SCAN-D4": -3.9, "LC-ωPBE-D3(BJ)": 17.9, "ωB97M-V in C-PCM": 13.7}, "energy_without_thermal_terms_by_ωB97M-V_kJ_per_mol": -54.1, "centre": "Ge2", "centre's_charge": 1.88, "centre's_neighbours": [{"atoms": "Ge2–O5", "group": "OH(Si), which leaves", "length_ang": 3.346, "bond_order": 0, "charge": -0.88, "hydrogen_bonds_accepted": 1}, {"atoms": "Ge2–F1", "group": "F", "length_ang": 1.757, "bond_order": 0.62, "charge": -0.57, "hydrogen_bonds_accepted": 0, "angle_from_the_leaving_atom": 168}, {"atoms": "Ge2–F3", "group": "F", "length_ang": 1.791, "bond_order": 0.58, "charge": -0.59, "hydrogen_bonds_accepted": 0, "angle_from_the_leaving_atom": 94}, {"atoms": "Ge2–F4", "group": "F", "length_ang": 1.768, "bond_order": 0.61, "charge": -0.57, "hydrogen_bonds_accepted": 0, "angle_from_the_leaving_atom": 67}, {"atoms": "Ge2–O7", "group": "O(O)", "length_ang": 1.828, "bond_order": 0.7, "charge": -0.51, "hydrogen_bonds_accepted": 0, "angle_from_the_leaving_atom": 75}, {"atoms": "Ge2–O11", "group": "OH₂", "length_ang": 1.957, "bond_order": 0.46, "charge": -0.68, "hydrogen_bonds_accepted": 0, "angle_from_the_leaving_atom": 77}]}, {"point": "the products' complex", "molecules": "GeH₂O₃F₃⁻ + SiH₄O + H₃O⁺ + H₂O", "free_energy_at_25_C_kJ_per_mol": {"ωB97M-V": 3.1, "PBE0-D3(BJ)": 0.5, "r²SCAN-D4": -15.5, "LC-ωPBE-D3(BJ)": 6.1, "ωB97M-V in C-PCM": 17.1}, "energy_without_thermal_terms_by_ωB97M-V_kJ_per_mol": -67.2, "centre": "Ge2", "centre's_charge": 1.85, "centre's_neighbours": [{"atoms": "Ge2–O5", "group": "OH(Si), which leaves", "length_ang": 3.639, "bond_order": 0, "charge": -0.87, "hydrogen_bonds_accepted": 1}, {"atoms": "Ge2–F1", "group": "F", "length_ang": 1.771, "bond_order": 0.61, "charge": -0.58, "hydrogen_bonds_accepted": 0}, {"atoms": "Ge2–F3", "group": "F", "length_ang": 1.853, "bond_order": 0.49, "charge": -0.59, "hydrogen_bonds_accepted": 1}, {"atoms": "Ge2–F4", "group": "F", "length_ang": 1.808, "bond_order": 0.54, "charge": -0.61, "hydrogen_bonds_accepted": 0}, {"atoms": "Ge2–O7", "group": "O(O)", "length_ang": 1.842, "bond_order": 0.66, "charge": -0.5, "hydrogen_bonds_accepted": 0}, {"atoms": "Ge2–O11", "group": "OH", "length_ang": 1.791, "bond_order": 0.72, "charge": -0.83, "hydrogen_bonds_accepted": 1}]}], "barrier": {"at_25_C_kJ_per_mol": {"ωB97M-V": 52.6, "PBE0-D3(BJ)": 43.4, "r²SCAN-D4": 45.9, "LC-ωPBE-D3(BJ)": 51.3, "ωB97M-V in C-PCM": 49.3}, "range_over_the_methods_kJ_per_mol": 9.2, "that_range_as_percent_of_ωB97M-V's_barrier": 18, "by_ωB97M-V_it_runs": "from intermediate 4, a side well that is reached more easily than that top, to saddle 3", "its_parts_by_ωB97M-V_kJ_per_mol": {"energy_in_a_vacuum": 10.5, "the_continuum": 52.5, "zero_point_energy": -8.0, "thermal_enthalpy": 0.7, "minus_T_times_entropy": -3.2}, "the_same_rise_by_the_structures'_B3LYP-D4_kJ_per_mol": 46.1}, "rates": [{"celsius": 25, "barrier_by_ωB97M-V_kJ_per_mol": 52.6, "log10_of_the_rate_per_second_with_1_mol_per_L_of_etchant": {"ωB97M-V": 3.6, "PBE0-D3(BJ)": 5.2, "r²SCAN-D4": 4.8, "LC-ωPBE-D3(BJ)": 3.8, "ωB97M-V in C-PCM": 4.2}}, {"celsius": 80, "barrier_by_ωB97M-V_kJ_per_mol": 52.6, "log10_of_the_rate_per_second_with_1_mol_per_L_of_etchant": {"ωB97M-V": 5.1, "PBE0-D3(BJ)": 6.2, "r²SCAN-D4": 6.1, "LC-ωPBE-D3(BJ)": 5.3, "ωB97M-V in C-PCM": 5.4}}], "other_minima": [{"point": "intermediate 4", "what": "an adduct", "molecules": "GeSiH₇O₃F₃ + H₂O₂ + H₂O", "free_energy_at_25_C_kJ_per_mol": {"ωB97M-V": -39.4, "PBE0-D3(BJ)": -30.5, "r²SCAN-D4": -49.8, "LC-ωPBE-D3(BJ)": -33.4, "ωB97M-V in C-PCM": -32.2}, "energy_without_thermal_terms_by_ωB97M-V_kJ_per_mol": -117.1, "centre": "Ge2", "centre's_charge": 1.83, "centre's_neighbours": [{"atoms": "Ge2–O5", "group": "O(Si), which leaves", "length_ang": 1.829, "bond_order": 0.61, "charge": -0.97, "hydrogen_bonds_accepted": 1}, {"atoms": "Ge2–F1", "group": "F", "length_ang": 1.81, "bond_order": 0.55, "charge": -0.61, "hydrogen_bonds_accepted": 0, "angle_from_the_leaving_atom": 170}, {"atoms": "Ge2–F3", "group": "F", "length_ang": 1.801, "bond_order": 0.55, "charge": -0.61, "hydrogen_bonds_accepted": 0, "angle_from_the_leaving_atom": 96}, {"atoms": "Ge2–F4", "group": "F", "length_ang": 1.809, "bond_order": 0.54, "charge": -0.6, "hydrogen_bonds_accepted": 0, "angle_from_the_leaving_atom": 93}, {"atoms": "Ge2–O9", "group": "OH₂", "length_ang": 1.985, "bond_order": 0.42, "charge": -0.67, "hydrogen_bonds_accepted": 0, "angle_from_the_leaving_atom": 89}, {"atoms": "Ge2–O10", "group": "OH₂", "length_ang": 2.012, "bond_order": 0.39, "charge": -0.68, "hydrogen_bonds_accepted": 0, "angle_from_the_leaving_atom": 88}]}, {"point": "intermediate 5", "what": "an adduct", "molecules": "GeSiH₇O₄F₃ + 2 H₂O", "free_energy_at_25_C_kJ_per_mol": {"ωB97M-V": -30.5, "PBE0-D3(BJ)": -22.9, "r²SCAN-D4": -44.1, "LC-ωPBE-D3(BJ)": -24.8, "ωB97M-V in C-PCM": -27.8}, "energy_without_thermal_terms_by_ωB97M-V_kJ_per_mol": -98.7, "centre": "Ge2", "centre's_charge": 1.83, "centre's_neighbours": [{"atoms": "Ge2–O5", "group": "O(Si), which leaves", "length_ang": 1.822, "bond_order": 0.62, "charge": -0.98, "hydrogen_bonds_accepted": 1}, {"atoms": "Ge2–F1", "group": "F", "length_ang": 1.797, "bond_order": 0.56, "charge": -0.6, "hydrogen_bonds_accepted": 0, "angle_from_the_leaving_atom": 166}, {"atoms": "Ge2–F3", "group": "F", "length_ang": 1.797, "bond_order": 0.56, "charge": -0.6, "hydrogen_bonds_accepted": 0, "angle_from_the_leaving_atom": 97}, {"atoms": "Ge2–F4", "group": "F", "length_ang": 1.799, "bond_order": 0.56, "charge": -0.61, "hydrogen_bonds_accepted": 0, "angle_from_the_leaving_atom": 95}, {"atoms": "Ge2–O8", "group": "OH(O)", "length_ang": 2.062, "bond_order": 0.37, "charge": -0.36, "hydrogen_bonds_accepted": 0, "angle_from_the_leaving_atom": 85}, {"atoms": "Ge2–O9", "group": "OH₂", "length_ang": 1.997, "bond_order": 0.41, "charge": -0.67, "hydrogen_bonds_accepted": 0, "angle_from_the_leaving_atom": 87}]}, {"point": "intermediate 6", "what": "an adduct", "molecules": "GeSiH₄O₂F₃⁻ + H₂O₂ + H₃O⁺ + H₂O", "free_energy_at_25_C_kJ_per_mol": {"ωB97M-V": -19.5, "PBE0-D3(BJ)": -20.8, "r²SCAN-D4": -35.5, "LC-ωPBE-D3(BJ)": -18.3, "ωB97M-V in C-PCM": -14.5}, "energy_without_thermal_terms_by_ωB97M-V_kJ_per_mol": -86.8, "centre": "Ge2", "centre's_charge": 1.87, "centre's_neighbours": [{"atoms": "Ge2–O5", "group": "O(Si), which leaves", "length_ang": 1.791, "bond_order": 0.69, "charge": -0.96, "hydrogen_bonds_accepted": 1}, {"atoms": "Ge2–F1", "group": "F", "length_ang": 1.773, "bond_order": 0.61, "charge": -0.58, "hydrogen_bonds_accepted": 0, "angle_from_the_leaving_atom": 117}, {"atoms": "Ge2–F3", "group": "F", "length_ang": 1.832, "bond_order": 0.51, "charge": -0.62, "hydrogen_bonds_accepted": 0, "angle_from_the_leaving_atom": 92}, {"atoms": "Ge2–F4", "group": "F", "length_ang": 1.84, "bond_order": 0.49, "charge": -0.59, "hydrogen_bonds_accepted": 1, "angle_from_the_leaving_atom": 90}, {"atoms": "Ge2–O9", "group": "OH", "length_ang": 1.795, "bond_order": 0.72, "charge": -0.82, "hydrogen_bonds_accepted": 1, "angle_from_the_leaving_atom": 123}]}], "ways_into_side_wells": [{"from": "intermediate 3", "to": "intermediate 5", "point": "saddle 4", "what": "Between the two ends of its descents, H15 moves from O9 to O7 and H17 moves from O5 to O9.", "unstable_mode_per_cm": "396i", "that_mode_mostly_changes": ["O5–H17", "O9–H17"], "free_energy_at_25_C_kJ_per_mol": {"ωB97M-V": -3.8, "PBE0-D3(BJ)": 2.1, "r²SCAN-D4": -23.4, "LC-ωPBE-D3(BJ)": 1.0, "ωB97M-V in C-PCM": 1.1}, "energy_without_thermal_terms_by_ωB97M-V_kJ_per_mol": -66.4, "centre": "Ge2", "centre's_charge": 1.8, "centre's_neighbours": [{"atoms": "Ge2–O5", "group": "O(Si), which leaves", "length_ang": 1.919, "bond_order": 0.5, "charge": -0.9, "hydrogen_bonds_accepted": 1}, {"atoms": "Ge2–F1", "group": "F", "length_ang": 1.812, "bond_order": 0.53, "charge": -0.6, "hydrogen_bonds_accepted": 0, "angle_from_the_leaving_atom": 87}, {"atoms": "Ge2–F3", "group": "F", "length_ang": 1.811, "bond_order": 0.54, "charge": -0.61, "hydrogen_bonds_accepted": 0, "angle_from_the_leaving_atom": 93}, {"atoms": "Ge2–F4", "group": "F", "length_ang": 1.805, "bond_order": 0.55, "charge": -0.61, "hydrogen_bonds_accepted": 0, "angle_from_the_leaving_atom": 174}, {"atoms": "Ge2–O7", "group": "O(O)", "length_ang": 1.917, "bond_order": 0.54, "charge": -0.49, "hydrogen_bonds_accepted": 2, "angle_from_the_leaving_atom": 89}, {"atoms": "Ge2–O11", "group": "OH₂", "length_ang": 2.007, "bond_order": 0.41, "charge": -0.68, "hydrogen_bonds_accepted": 0, "angle_from_the_leaving_atom": 88}], "other_changing_bonds": [{"atoms": "O5–H17", "length_ang": 1.26, "bond_order": 0.36}, {"atoms": "O7–H15", "length_ang": 1.717, "bond_order": 0.11}, {"atoms": "O9–H17", "length_ang": 1.162, "bond_order": 0.46}]}, {"from": "intermediate 5", "to": "an adduct", "point": "saddle 5", "what": "Between the two ends of its descents, Ge2–O8 breaks.", "unstable_mode_per_cm": "59i", "that_mode_mostly_changes": ["Ge2–O8"], "free_energy_at_25_C_kJ_per_mol": {"ωB97M-V": -3.7, "PBE0-D3(BJ)": 0.6, "r²SCAN-D4": -13.9, "LC-ωPBE-D3(BJ)": 0.1, "ωB97M-V in C-PCM": -4.4}, "energy_without_thermal_terms_by_ωB97M-V_kJ_per_mol": -66.9, "centre": "Ge2", "centre's_charge": 1.89, "centre's_neighbours": [{"atoms": "Ge2–O5", "group": "O(Si), which leaves", "length_ang": 1.787, "bond_order": 0.7, "charge": -0.96, "hydrogen_bonds_accepted": 1}, {"atoms": "Ge2–F1", "group": "F", "length_ang": 1.76, "bond_order": 0.62, "charge": -0.58, "hydrogen_bonds_accepted": 0, "angle_from_the_leaving_atom": 113}, {"atoms": "Ge2–F3", "group": "F", "length_ang": 1.805, "bond_order": 0.56, "charge": -0.59, "hydrogen_bonds_accepted": 0, "angle_from_the_leaving_atom": 92}, {"atoms": "Ge2–F4", "group": "F", "length_ang": 1.767, "bond_order": 0.62, "charge": -0.57, "hydrogen_bonds_accepted": 0, "angle_from_the_leaving_atom": 138}, {"atoms": "Ge2–O8", "group": "OH(O)", "length_ang": 3.141, "bond_order": 0.03, "charge": -0.38, "hydrogen_bonds_accepted": 1, "angle_from_the_leaving_atom": 68}, {"atoms": "Ge2–O11", "group": "OH₂", "length_ang": 1.93, "bond_order": 0.48, "charge": -0.69, "hydrogen_bonds_accepted": 0, "angle_from_the_leaving_atom": 88}]}, {"from": "an adduct", "to": "intermediate 4", "point": "saddle 6", "what": "Between the two ends of its descents, Ge2–O10 forms.", "unstable_mode_per_cm": "64i", "that_mode_mostly_changes": ["Ge2–O10"], "free_energy_at_25_C_kJ_per_mol": {"ωB97M-V": -3.0, "PBE0-D3(BJ)": 3.3, "r²SCAN-D4": -10.9, "LC-ωPBE-D3(BJ)": 3.0, "ωB97M-V in C-PCM": -1.6}, "energy_without_thermal_terms_by_ωB97M-V_kJ_per_mol": -69.7, "centre": "Ge2", "centre's_charge": 1.88, "centre's_neighbours": [{"atoms": "Ge2–O5", "group": "O(Si), which leaves", "length_ang": 1.767, "bond_order": 0.74, "charge": -0.97, "hydrogen_bonds_accepted": 0}, {"atoms": "Ge2–F1", "group": "F", "length_ang": 1.79, "bond_order": 0.58, "charge": -0.56, "hydrogen_bonds_accepted": 1, "angle_from_the_leaving_atom": 140}, {"atoms": "Ge2–F3", "group": "F", "length_ang": 1.761, "bond_order": 0.61, "charge": -0.58, "hydrogen_bonds_accepted": 0, "angle_from_the_leaving_atom": 114}, {"atoms": "Ge2–F4", "group": "F", "length_ang": 1.804, "bond_order": 0.56, "charge": -0.59, "hydrogen_bonds_accepted": 0, "angle_from_the_leaving_atom": 94}, {"atoms": "Ge2–O9", "group": "OH₂", "length_ang": 1.941, "bond_order": 0.48, "charge": -0.69, "hydrogen_bonds_accepted": 0, "angle_from_the_leaving_atom": 87}, {"atoms": "Ge2–O10", "group": "OH₂", "length_ang": 3.07, "bond_order": 0.04, "charge": -0.74, "hydrogen_bonds_accepted": 1, "angle_from_the_leaving_atom": 72}]}, {"from": "intermediate 1", "to": "intermediate 5", "point": "saddle 7", "what": "Between the two ends of its descents, Ge2–O10 forms and H15 moves from O11 to O7.", "unstable_mode_per_cm": "50i", "that_mode_mostly_changes": ["Ge2–O10"], "free_energy_at_25_C_kJ_per_mol": {"ωB97M-V": 12.1, "PBE0-D3(BJ)": 16.6, "r²SCAN-D4": -5.1, "LC-ωPBE-D3(BJ)": 18.0, "ωB97M-V in C-PCM": 15.6}, "energy_without_thermal_terms_by_ωB97M-V_kJ_per_mol": -54.9, "centre": "Ge2", "centre's_charge": 1.84, "centre's_neighbours": [{"atoms": "Ge2–O5", "group": "O(Si), which leaves", "length_ang": 1.793, "bond_order": 0.68, "charge": -0.97, "hydrogen_bonds_accepted": 1}, {"atoms": "Ge2–F1", "group": "F", "length_ang": 1.818, "bond_order": 0.54, "charge": -0.58, "hydrogen_bonds_accepted": 1, "angle_from_the_leaving_atom": 92}, {"atoms": "Ge2–F3", "group": "F", "length_ang": 1.785, "bond_order": 0.58, "charge": -0.58, "hydrogen_bonds_accepted": 0, "angle_from_the_leaving_atom": 152}, {"atoms": "Ge2–F4", "group": "F", "length_ang": 1.767, "bond_order": 0.61, "charge": -0.58, "hydrogen_bonds_accepted": 0, "angle_from_the_leaving_atom": 106}, {"atoms": "Ge2–O7", "group": "O(O)", "length_ang": 1.906, "bond_order": 0.55, "charge": -0.47, "hydrogen_bonds_accepted": 1, "angle_from_the_leaving_atom": 90}, {"atoms": "Ge2–O10", "group": "OH₂", "length_ang": 2.873, "bond_order": 0.07, "charge": -0.71, "hydrogen_bonds_accepted": 1, "angle_from_the_leaving_atom": 79}], "other_changing_bonds": [{"atoms": "O7–H15", "length_ang": 1.494, "bond_order": 0.2}, {"atoms": "O11–H15", "length_ang": 1.043, "bond_order": 0.62}]}, {"from": "intermediate 5", "to": "intermediate 6", "point": "saddle 8", "what": "Between the two ends of its descents, Ge2–O8 breaks and H19 moves from O10 to O9.", "unstable_mode_per_cm": "82i", "that_mode_mostly_changes": ["Ge2–O8"], "free_energy_at_25_C_kJ_per_mol": {"ωB97M-V": 6.8, "PBE0-D3(BJ)": 9.7, "r²SCAN-D4": -6.2, "LC-ωPBE-D3(BJ)": 10.7, "ωB97M-V in C-PCM": 12.9}, "energy_without_thermal_terms_by_ωB97M-V_kJ_per_mol": -56.4, "centre": "Ge2", "centre's_charge": 1.88, "centre's_neighbours": [{"atoms": "Ge2–O5", "group": "O(Si), which leaves", "length_ang": 1.785, "bond_order": 0.7, "charge": -0.98, "hydrogen_bonds_accepted": 0}, {"atoms": "Ge2–F1", "group": "F", "length_ang": 1.758, "bond_order": 0.62, "charge": -0.57, "hydrogen_bonds_accepted": 0, "angle_from_the_leaving_atom": 100}, {"atoms": "Ge2–F3", "group": "F", "length_ang": 1.818, "bond_order": 0.55, "charge": -0.58, "hydrogen_bonds_accepted": 1, "angle_from_the_leaving_atom": 167}, {"atoms": "Ge2–F4", "group": "F", "length_ang": 1.799, "bond_order": 0.57, "charge": -0.56, "hydrogen_bonds_accepted": 1, "angle_from_the_leaving_atom": 92}, {"atoms": "Ge2–O8", "group": "OH(O)", "length_ang": 3.298, "bond_order": 0, "charge": -0.42, "hydrogen_bonds_accepted": 1, "angle_from_the_leaving_atom": 84}, {"atoms": "Ge2–O10", "group": "OH₂", "length_ang": 1.887, "bond_order": 0.54, "charge": -0.69, "hydrogen_bonds_accepted": 0, "angle_from_the_leaving_atom": 87}], "other_changing_bonds": [{"atoms": "O9–H19", "length_ang": 1.351, "bond_order": 0.29}, {"atoms": "O10–H19", "length_ang": 1.102, "bond_order": 0.53}]}], "net_reaction": {"about": "That bond's reaction with the neutral reagent, between separate molecules in the continuum with no explicit water, each at 1 mol/L but for water, which is pure. Against eight measured equilibria, ωB97M-V's net reactions are 28 kJ/mol (109%) too favourable for the four in which HF replaces a borate's OH, and 6 (47%) off on average for the rest.", "smiles": "OO + [F][Ge]([F])([F])[O][SiH3] >> O[O][Ge]([F])([F])[F] + O[SiH3]", "free_energy_at_25_C_kJ_per_mol": {"ωB97M-V": 28.3, "PBE0-D3(BJ)": 28.9, "r²SCAN-D4": 22.9, "LC-ωPBE-D3(BJ)": 33.2, "CCSD(T)": 28.8, "ωB97M-V in C-PCM": 29.9}, "energy_without_thermal_terms_by_ωB97M-V_kJ_per_mol": 29.9}, "other_saddles_or_held_points": {"about": "These are the structures' own B3LYP-D4 energies, with no thermal terms, above the reactants' complex. None is on the paths above.", "list": [{"between": ["intermediate 5", "intermediate 2"], "is_a_saddle": true, "energy_kJ_per_mol": -49.0, "changing_bonds_ang": ["O–H 1.29", "O–H 1.14"]}, {"between": ["intermediate 6", "an adduct"], "is_a_saddle": true, "energy_kJ_per_mol": -39.8, "changing_bonds_ang": ["Ge–O 3.08"]}, {"between": ["intermediate 5", "an adduct"], "is_a_saddle": true, "energy_kJ_per_mol": -37.9, "changing_bonds_ang": ["O–H 1.22", "O–H 1.20"]}, {"between": ["intermediate 3", "an adduct"], "is_a_saddle": true, "energy_kJ_per_mol": -30.3, "changing_bonds_ang": ["O–H 1.24", "O–H 1.18", "O–H 1.77"]}, {"between": ["the products' complex", "an adduct"], "is_a_saddle": true, "energy_kJ_per_mol": -21.4, "changing_bonds_ang": ["Ge–O 2.86", "O–H 1.45", "O–H 1.05"]}, {"between": ["the reactants' complex", "an adduct"], "is_a_saddle": false, "energy_kJ_per_mol": 1.7, "changing_bonds_ang": ["Ge–O 3.46"]}, {"between": ["the reactants' complex", "an adduct"], "is_a_saddle": false, "energy_kJ_per_mol": 7.0, "changing_bonds_ang": ["Ge–O 3.46"]}]}, "starts_in_the_search": 8605, "series": ["Ge–OSiH₃, with OH or F on the centre, in which what changes is the number of F groups on the centre", "GeF₃–OSiH₃ with each etchant"], "structures_ang": {"the separate cluster": ["F -0.963 -2.183 -0.340", "Ge 0.368 -1.217 -0.880", "F 1.798 -2.154 -0.629", "F 0.198 -1.059 -2.593", "O 0.482 0.303 -0.101", "Si -0.317 1.358 0.927", "H 0.703 2.332 1.366", "H -1.404 2.023 0.177", "H -0.863 0.598 2.072"], "the reactants' complex": ["F -2.116 -1.420 -1.531", "Ge -0.431 -1.279 -1.873", "F 0.360 -2.565 -1.028", "F -0.226 -1.621 -3.556", "O 0.143 0.282 -1.432", "Si 1.473 1.268 -1.771", "O 0.675 1.665 2.285", "O 1.645 1.058 1.406", "O 0.995 -1.525 1.783", "O -1.507 1.351 0.671", "O -1.719 -1.181 1.784", "H 1.562 1.395 -3.243", "H 2.700 0.642 -1.243", "H 1.174 2.570 -1.149", "H -0.147 1.661 1.732", "H 1.470 0.082 1.534", "H 0.005 -1.469 1.779", "H 1.211 -2.038 0.989", "H -2.190 2.020 0.512", "H -1.108 1.157 -0.198", "H -1.781 -0.287 1.379", "H -2.187 -1.767 1.170"], "held point 1": ["F -1.132 -1.616 -3.715", "Ge -0.852 -1.529 -2.009", "F 0.238 -2.809 -1.625", "F -2.372 -1.885 -1.269", "O -0.178 -0.015 -1.534", "Si -0.543 1.628 -1.630", "O -0.697 -1.902 1.424", "O 0.598 -2.007 2.052", "O -1.326 0.603 2.170", "O 1.171 1.680 1.880", "O 2.013 -0.442 0.309", "H -0.979 1.937 -3.008", "H -1.616 1.931 -0.659", "H 0.712 2.322 -1.285", "H -0.995 -0.987 1.693", "H 1.186 -1.521 1.419", "H -1.938 1.035 1.555", "H -0.462 1.074 2.048", "H 1.587 1.002 1.300", "H 1.225 2.508 1.379", "H 2.906 -0.647 -0.008", "H 1.456 -0.359 -0.487"], "intermediate 1": ["F 0.973 2.403 0.068", "Ge -0.622 1.531 0.350", "F -2.200 0.742 0.815", "F -1.447 3.093 0.303", "O -0.511 0.648 -1.202", "Si 0.289 1.090 -2.605", "O 0.026 0.789 1.892", "O 1.464 0.776 2.034", "O 1.882 -1.682 0.830", "O -0.282 -1.943 -0.450", "O -2.214 -1.962 1.210", "H 0.046 2.520 -2.896", "H -0.281 0.237 -3.672", "H 1.740 0.829 -2.476", "H -1.041 -2.043 0.247", "H 1.763 1.543 1.498", "H 1.854 -0.788 1.250", "H 2.652 -1.670 0.240", "H -0.424 -1.042 -0.853", "H 0.620 -1.867 0.070", "H -2.329 -0.988 1.236", "H -1.959 -2.217 2.112"], "saddle 1": ["F -0.295 -2.849 -0.512", "Ge -0.866 -1.656 0.685", "F -2.389 -2.291 1.321", "F 0.174 -2.454 1.928", "O -0.576 -0.032 1.393", "Si 0.218 0.483 2.751", "O -1.612 -0.804 -0.850", "O -2.327 0.410 -0.522", "O 0.334 2.603 -2.249", "O 1.866 -0.853 -0.372", "O 0.354 0.034 -2.263", "H -0.335 -0.157 3.969", "H 1.670 0.202 2.659", "H 0.003 1.948 2.821", "H -0.505 -0.292 -1.808", "H -1.760 0.792 0.186", "H -0.359 2.937 -1.655", "H 0.124 2.983 -3.118", "H 2.456 -1.591 -0.594", "H 2.422 -0.213 0.102", "H 1.072 -0.258 -1.602", "H 0.334 1.059 -2.270"], "intermediate 2": ["F -1.177 0.711 0.848", "Ge -0.056 0.558 -0.587", "F -1.331 -0.181 -1.634", "F -0.480 2.215 -1.169", "O 1.442 1.108 0.296", "Si 2.105 2.594 0.548", "O 1.338 -1.405 0.935", "O 0.424 -1.263 -0.181", "O 1.133 0.415 -2.282", "O -1.425 -2.835 0.379", "O -3.075 -1.155 1.261", "H 2.518 3.222 -0.732", "H 3.303 2.392 1.398", "H 1.160 3.500 1.246", "H 1.741 -0.502 0.963", "H -3.274 -1.259 2.205", "H 0.713 -0.075 -3.011", "H 1.990 -0.020 -2.119", "H -0.631 -2.187 0.110", "H -1.764 -3.255 -0.432", "H -2.175 -2.209 0.760", "H -2.482 -0.371 1.196"], "saddle 2": ["F 1.514 -2.459 -0.866", "Ge 0.043 -1.498 -0.429", "F -1.077 -2.515 -1.432", "F -0.271 -2.556 1.015", "O 1.052 -0.353 0.738", "Si 1.591 -0.763 2.275", "O -0.798 0.014 -2.603", "O 0.369 -0.276 -1.811", "O -1.591 -0.447 0.173", "O -1.494 2.155 -0.418", "O 1.085 1.994 0.183", "H 2.503 0.337 2.666", "H 0.467 -0.835 3.234", "H 2.328 -2.042 2.232", "H -0.832 -0.733 -3.227", "H 1.097 0.819 0.427", "H -2.424 -0.819 -0.166", "H -1.596 0.526 -0.064", "H 0.143 2.188 -0.094", "H -1.715 2.336 -1.347", "H -2.042 2.760 0.107", "H 1.646 2.166 -0.592"], "intermediate 3": ["F -2.609 0.732 1.944", "Ge -1.537 0.314 0.555", "F -2.882 0.292 -0.645", "F -1.125 2.028 0.208", "O -0.270 -0.157 -0.932", "Si 0.100 -1.728 -1.469", "O -1.742 -1.553 0.725", "O -1.087 -2.098 1.889", "O 2.266 0.941 0.802", "O 1.309 1.750 -1.692", "O -0.006 0.288 1.791", "H 1.079 -1.501 -2.557", "H 0.719 -2.509 -0.382", "H -1.122 -2.363 -1.993", "H 0.298 0.609 -1.283", "H -1.815 -2.161 2.535", "H 0.913 0.538 1.399", "H 2.076 1.342 -0.075", "H 0.891 2.621 -1.790", "H 1.802 1.598 -2.515", "H 2.699 1.637 1.320", "H 0.044 -0.618 2.168"], "saddle 3": ["F -2.153 1.149 2.961", "Ge -1.479 0.402 1.521", "F -2.905 -0.602 1.112", "F -1.824 1.485 0.167", "O 0.164 -0.419 -1.276", "Si -0.848 -0.841 -2.521", "O -0.620 -1.164 1.912", "O 0.742 -1.019 2.361", "O 1.936 -1.862 0.194", "O 1.116 2.072 -0.637", "O 0.201 1.389 1.700", "H -0.201 -0.603 -3.836", "H -1.115 -2.285 -2.343", "H -2.116 -0.074 -2.464", "H 0.479 0.510 -1.170", "H 1.253 -1.399 1.572", "H 1.833 -2.813 0.035", "H 1.314 -1.421 -0.436", "H 0.723 2.870 -1.027", "H 2.078 2.188 -0.708", "H 0.582 1.716 0.816", "H 0.839 0.722 2.066"], "the products' complex": ["F -0.618 3.032 2.197", "Ge -0.257 1.515 1.357", "F -1.588 1.939 0.140", "F 0.928 1.065 2.647", "O 1.586 -1.033 -0.475", "Si 2.494 -2.051 0.486", "O -1.151 -0.016 1.860", "O -2.171 -0.505 0.972", "O -0.880 -1.244 -1.213", "O -1.273 0.962 -2.407", "O 1.033 1.539 0.115", "H 1.907 -2.154 1.844", "H 3.883 -1.543 0.587", "H 2.465 -3.368 -0.186", "H 0.105 -1.242 -0.947", "H -2.707 0.281 0.743", "H -1.033 -0.395 -1.789", "H -2.060 0.992 -2.975", "H -1.500 1.481 -1.607", "H 1.529 -0.068 -0.240", "H 0.709 1.874 -0.738", "H -1.400 -1.064 -0.370"], "intermediate 4": ["F 0.926 1.659 -2.608", "Ge 0.642 0.186 -1.595", "F 2.069 -0.659 -2.297", "F -0.501 -0.506 -2.814", "O 0.264 -1.103 -0.353", "Si -0.779 -2.379 -0.522", "O 1.168 -0.844 2.193", "O 1.159 0.596 2.175", "O 1.852 1.050 -0.279", "O -0.891 1.248 -0.837", "O -1.461 1.008 1.739", "H -2.171 -1.920 -0.741", "H -0.711 -3.124 0.759", "H -0.372 -3.277 -1.629", "H 0.894 -1.059 1.260", "H 1.607 0.972 0.703", "H 2.026 1.986 -0.476", "H 0.187 0.815 2.178", "H -2.010 0.230 1.934", "H -0.858 2.197 -1.048", "H -1.937 1.765 2.119", "H -1.104 1.158 0.142"], "intermediate 5": ["F 1.727 -0.382 -1.408", "Ge 0.000 0.103 -1.288", "F 0.217 1.636 -2.198", "F -0.451 -0.844 -2.750", "O -1.714 0.411 -0.755", "Si -2.831 1.536 -1.217", "O -1.502 -2.004 0.170", "O -0.163 -1.653 -0.219", "O 0.567 1.036 0.384", "O 2.782 0.298 1.591", "O 1.126 -1.865 1.917", "H -4.110 1.161 -0.569", "H -3.005 1.545 -2.690", "H -2.430 2.893 -0.769", "H -1.963 -1.140 0.006", "H 0.389 -1.721 0.678", "H 1.439 0.776 0.817", "H -0.116 1.053 1.076", "H 3.569 0.219 1.027", "H 3.051 0.849 2.344", "H 1.840 -1.184 1.899", "H 1.576 -2.724 1.954"], "intermediate 6": ["F -0.783 -0.644 3.224", "Ge -0.334 -0.822 1.518", "F 0.496 -2.405 1.921", "F -1.198 0.766 1.176", "O 1.212 -0.084 0.995", "Si 2.760 -0.703 1.076", "O -2.428 -0.151 -1.567", "O -3.121 0.775 -0.707", "O -1.458 -1.637 0.378", "O 0.946 2.011 -0.721", "O -0.466 1.157 -2.560", "H 2.905 -1.896 0.211", "H 3.123 -1.036 2.472", "H 3.636 0.381 0.575", "H -1.241 0.602 -2.170", "H -2.456 0.947 0.005", "H -2.093 -0.852 -0.931", "H -1.249 -2.581 0.288", "H 1.005 1.306 -0.028", "H 0.521 2.772 -0.294", "H 0.147 1.530 -1.752", "H 0.077 0.564 -3.110"], "saddle 4": ["F 2.589 0.458 0.306", "Ge 0.879 0.128 0.803", "F 0.765 1.651 1.777", "F 1.436 -0.858 2.209", "O 0.339 1.019 -0.809", "Si 1.299 1.965 -1.806", "O -0.960 -0.290 1.148", "O -1.370 0.067 2.479", "O -2.054 0.802 -0.928", "O -1.023 -3.020 0.552", "O 0.964 -1.570 -0.262", "H 0.356 2.580 -2.770", "H 2.281 1.130 -2.531", "H 1.984 3.019 -1.028", "H -2.024 0.289 -0.069", "H -1.221 1.032 2.509", "H -0.905 0.961 -1.000", "H -2.344 0.184 -1.623", "H -0.812 -3.649 1.260", "H -1.328 -2.207 1.006", "H 0.255 -2.251 0.000", "H 0.892 -1.441 -1.224"], "saddle 5": ["F 1.505 -1.796 2.282", "Ge 1.047 -0.595 1.079", "F 2.656 0.223 1.097", "F 0.338 0.797 1.903", "O 1.276 -1.164 -0.600", "Si 2.691 -1.309 -1.479", "O -0.582 0.401 -1.950", "O -0.118 1.410 -1.039", "O -2.770 0.049 1.501", "O -2.337 2.393 0.297", "O -0.749 -1.296 0.998", "H 3.189 0.022 -1.892", "H 2.327 -2.100 -2.677", "H 3.721 -2.021 -0.690", "H -0.063 -0.375 -1.636", "H 0.515 1.924 -1.573", "H -2.848 0.202 2.456", "H -2.668 0.952 1.084", "H -1.560 2.153 -0.255", "H -3.031 2.643 -0.332", "H -1.603 -0.691 1.223", "H -0.935 -1.822 0.201"], "saddle 6": ["F -0.689 1.669 0.373", "Ge -0.642 0.478 -0.962", "F -0.449 1.420 -2.438", "F -2.445 0.518 -0.999", "O -0.568 -1.272 -1.202", "Si -1.739 -2.436 -1.353", "O 1.500 3.240 1.053", "O 2.273 2.836 -0.090", "O 1.285 0.420 -0.738", "O -0.861 -0.859 1.792", "O 1.771 -1.158 1.200", "H -2.591 -2.183 -2.539", "H -2.586 -2.508 -0.140", "H -1.013 -3.715 -1.527", "H 0.659 2.748 0.923", "H 2.080 3.529 -0.751", "H 1.571 -0.208 0.033", "H 1.711 1.307 -0.572", "H -1.086 -0.263 2.523", "H -1.382 -1.661 1.957", "H 2.347 -0.780 1.882", "H 0.854 -1.124 1.574"], "saddle 7": ["F -2.073 -0.195 -0.398", "Ge -0.794 1.092 -0.289", "F -1.151 1.217 1.455", "F -1.771 2.395 -0.975", "O 0.117 0.389 -1.665", "Si -0.141 -0.912 -2.656", "O 0.741 2.122 0.180", "O 1.627 2.400 -0.927", "O -1.770 -2.060 1.681", "O 0.624 -1.041 1.012", "O 2.072 0.806 1.861", "H 0.990 -0.929 -3.614", "H -1.418 -0.772 -3.395", "H -0.152 -2.175 -1.881", "H 1.591 1.479 1.226", "H 1.490 1.610 -1.500", "H -2.164 -1.788 2.524", "H -2.155 -1.458 1.015", "H -0.173 -1.481 1.413", "H 1.071 -1.716 0.478", "H 1.529 -0.063 1.671", "H 1.911 1.080 2.783"], "saddle 8": ["F 0.254 -1.450 2.941", "Ge 0.165 -0.543 1.438", "F 0.082 1.055 2.300", "F 1.824 -0.065 0.931", "O 0.121 -1.897 0.275", "Si 1.216 -2.622 -0.724", "O 1.594 1.342 -1.510", "O 0.180 1.344 -1.267", "O -2.058 -0.206 -1.388", "O -1.653 -0.251 1.026", "O -0.088 3.231 0.582", "H 1.607 -1.718 -1.831", "H 2.432 -3.036 0.018", "H 0.546 -3.821 -1.282", "H 1.933 0.821 -0.753", "H 0.046 2.112 -0.637", "H -1.213 0.230 -1.648", "H -2.037 -1.093 -1.785", "H -1.891 -0.278 -0.049", "H -2.023 0.564 1.412", "H -0.956 3.664 0.612", "H -0.082 2.615 1.340"]}, "run_times": ["search by a learned potential (OrbMol-v2) plus a model of solvation, 3 runs (13 to 22 atoms): 121 to 1,197 s each on 16 vCPUs (AMD EPYC, Intel Xeon).", "convergence of saddles, with the descents to their ends, by B3LYP-D4 in C-PCM water, in PySCF, 17 runs (22 atoms): 283 to 942 s each on 8 vCPUs (AMD EPYC, Intel Xeon).", "relaxation of the lowest candidates by B3LYP-D4 in C-PCM water, in PySCF, 9 runs (22 atoms): 87 to 707 s each on 8 vCPUs (AMD EPYC, Intel Xeon).", "vibrations by B3LYP-D4 in C-PCM water, in PySCF, 17 runs (22 atoms): 448 to 937 s each on 16 vCPUs (AMD EPYC, Intel Xeon).", "def2-TZVPD single points in PySCF, in four functionals in SMD water, and in ωB97M-V also in C-PCM and a vacuum, 25 runs (4 to 22 atoms): 22 to 1,232 s each on 4 vCPUs (AMD EPYC, Intel Xeon).", "search by a learned potential (OrbMol-v2) plus a model of solvation, 4 runs (4 to 9 atoms): 18 to 127 s each on 4 vCPUs (AMD EPYC).", "relaxation of the lowest candidates by B3LYP-D4 in C-PCM water, in PySCF, 5 runs (4 to 13 atoms): 17 to 457 s each on 4 vCPUs (AMD EPYC).", "vibrations by B3LYP-D4 in C-PCM water, in PySCF, 5 runs (4 to 13 atoms): 13 to 184 s each on 4 vCPUs (AMD EPYC, Intel Xeon)."]}